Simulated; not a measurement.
{"series": "Wurtzites with 8 B on cation sites, in a cell of 48 formula units, stress-free", "what_changes": "the host", "about": "These values are gathered from the members' own records, and the series may have further members that aren't given here. A pair of members is compared in the methods that have both. The methods disagree on it if two put it in opposite orders, each by more than any stated margin, and it's otherwise too close to tell if one is within that margin. Signs are counted likewise. A percentage is null where the mean size is within the margin. Agreement between methods doesn't show that they're right.", "quantities": [{"quantity": "the rock salt phase's energy over the wurtzite phase's, in meV per formula unit", "methods_and_checks": ["DFT, from structures that the learned potential PET-MAD proposed. Each semilocal functional has its own relaxations, and any other method is a single point on those of r²SCAN+rVV10. Rock salt's cations are always quasi-random. The nearest checks against measurements follow, for r²SCAN+rVV10. The dopant's share past which rock salt is lower than wurtzite, against where it first appears in films: 33% off on 4 values (mark 25%). This missed our marks. It's 49% against 35 to 40% in AlScN, 37% against 58% in ZnMgO, and 19% against 30% in AlCrN."], "members": [{"member": "AlN", "r²SCAN+rVV10": 401.3, "r²SCAN": 426.6, "PBEsol": 338.5, "LDA": 337.8, "HSE06": 399.0}, {"member": "GaN", "note": "No value, as the rock salt phase distorted past our own limit of 0.40 Å rms."}, {"member": "Al0.67Sc0.33N", "note": "Its own record lists a doubt. In r²SCAN, the rock salt phase distorted past our own limit of 0.40 Å rms.", "r²SCAN+rVV10": 121.0, "PBEsol": 77.6, "LDA": 65.2, "HSE06": 128.8}, {"member": "Ga0.75Sc0.25N", "note": "No value, as the rock salt phase distorted past our own limit of 0.40 Å rms."}], "agreement": {"margin": 2.0, "all methods": {"on_each_member's_sign": {"agree": 2, "disagree": 0}, "on_each_pair's_order": {"agree": 1, "disagree": 0}}, "PBEsol against r²SCAN+rVV10": {"on_each_member's_sign": {"agree": 2, "disagree": 0}, "on_each_pair's_order": {"agree": 1, "disagree": 0}, "mean_difference": -53.1, "mean_absolute_difference_as_percent_of_the_mean_size": 20.3, "mean_absolute_difference_in_changes_between_members_as_percent_of_their_mean_size": 6.9}, "LDA against r²SCAN+rVV10": {"on_each_member's_sign": {"agree": 2, "disagree": 0}, "on_each_pair's_order": {"agree": 1, "disagree": 0}, "mean_difference": -59.6, "mean_absolute_difference_as_percent_of_the_mean_size": 22.8, "mean_absolute_difference_in_changes_between_members_as_percent_of_their_mean_size": 2.7}, "HSE06 against r²SCAN+rVV10": {"on_each_member's_sign": {"agree": 2, "disagree": 0}, "on_each_pair's_order": {"agree": 1, "disagree": 0}, "mean_difference": 2.75, "mean_absolute_difference_as_percent_of_the_mean_size": 1.9, "mean_absolute_difference_in_changes_between_members_as_percent_of_their_mean_size": 3.6}}}, {"quantity": "the wurtzite phase's gap, in eV", "methods_and_checks": ["DFT, from structures that the learned potential PET-MAD proposed. Each semilocal functional has its own relaxations, and any other method is a single point on those of r²SCAN+rVV10. The gap counts a defect's level. The nearest checks against measurements follow. The HSE06 gap, against AlScN, AlBN, AlYN and ZnMgO films: 12% off on 13 values (mark 10%); the changes are 39% off; 7 of 8 go the right way. This missed our marks."], "members": [{"member": "AlN", "r²SCAN+rVV10": 4.99, "r²SCAN": 5.0, "PBEsol": 4.23, "LDA": 4.48, "HSE06": 5.76}, {"member": "GaN", "r²SCAN+rVV10": 2.68, "r²SCAN": 2.61, "PBEsol": 2.29, "LDA": 2.58, "HSE06": 3.56}, {"member": "Al0.67Sc0.33N", "r²SCAN+rVV10": 2.53, "r²SCAN": 2.51, "PBEsol": 2.22, "LDA": 2.2, "HSE06": 3.39}, {"member": "Ga0.75Sc0.25N", "r²SCAN+rVV10": 2.57, "r²SCAN": 2.54, "PBEsol": 2.15, "LDA": 2.31, "HSE06": 3.4}], "agreement": {"margin": 0.03, "all methods": {"on_each_member's_sign": {"agree": 4, "disagree": 0}, "on_each_pair's_order": {"agree": 5, "disagree": 1}}, "r²SCAN against r²SCAN+rVV10": {"on_each_member's_sign": {"agree": 4, "disagree": 0}, "on_each_pair's_order": {"agree": 5, "disagree": 0, "too_close_to_tell": 1}, "mean_difference": -0.0275, "mean_absolute_difference_as_percent_of_the_mean_size": 1.0, "mean_absolute_difference_in_changes_between_members_as_percent_of_their_mean_size": 3.3}, "PBEsol against r²SCAN+rVV10": {"on_each_member's_sign": {"agree": 4, "disagree": 0}, "on_each_pair's_order": {"agree": 5, "disagree": 1}, "mean_difference": -0.47, "mean_absolute_difference_as_percent_of_the_mean_size": 14.7, "mean_absolute_difference_in_changes_between_members_as_percent_of_their_mean_size": 18.4}, "LDA against r²SCAN+rVV10": {"on_each_member's_sign": {"agree": 4, "disagree": 0}, "on_each_pair's_order": {"agree": 6, "disagree": 0}, "mean_difference": -0.3, "mean_absolute_difference_as_percent_of_the_mean_size": 9.4, "mean_absolute_difference_in_changes_between_members_as_percent_of_their_mean_size": 17.4}, "HSE06 against r²SCAN+rVV10": {"on_each_member's_sign": {"agree": 4, "disagree": 0}, "on_each_pair's_order": {"agree": 5, "disagree": 0, "too_close_to_tell": 1}, "mean_difference": 0.835, "mean_absolute_difference_as_percent_of_the_mean_size": 26.2, "mean_absolute_difference_in_changes_between_members_as_percent_of_their_mean_size": 4.8}}}, {"quantity": "the barrier to uniform reversal by the layered hexagonal structure, in meV per formula unit", "methods_and_checks": ["DFT, from structures that the learned potential PET-MAD proposed. Each semilocal functional has its own relaxations, and any other method is a single point on those of r²SCAN+rVV10. A barrier is its top over the starting state, so it leaves out the larger climb from any lower structure on the way. Barriers have no measured values. The nearest checks against measurements follow, for r²SCAN+rVV10. The steepest slope of a uniform reversal's energy against its polarisation, in stress-free cells, against alloy films' coercive fields: 4.0 times as large on 9 values (mark 50%). This missed our marks. In clamped AlScN it's 6 times. Films switch by nuclei and moving walls. That slope's relative changes, against those of coercive fields: the changes are 39% off; 12 of 14 go the right way. This met our marks."], "members": [{"member": "AlN", "r²SCAN+rVV10": 299.6, "r²SCAN": 300.5, "PBEsol": 283.1, "LDA": 291.5, "HSE06": 301.6}, {"member": "GaN", "r²SCAN+rVV10": 397.6, "r²SCAN": 384.8, "PBEsol": 391.6, "LDA": 415.8, "HSE06": 387.2}, {"member": "Al0.67Sc0.33N", "r²SCAN+rVV10": 191.8, "r²SCAN": 197.1, "PBEsol": 156.9, "LDA": 154.8, "HSE06": 195.7}, {"member": "Ga0.75Sc0.25N", "r²SCAN+rVV10": 236.1, "r²SCAN": 232.4, "PBEsol": 237.2, "LDA": 249.3, "HSE06": 236.2}], "agreement": {"margin": 2.0, "all methods": {"on_each_member's_sign": {"agree": 4, "disagree": 0}, "on_each_pair's_order": {"agree": 6, "disagree": 0}}, "r²SCAN against r²SCAN+rVV10": {"on_each_member's_sign": {"agree": 4, "disagree": 0}, "on_each_pair's_order": {"agree": 6, "disagree": 0}, "mean_difference": -2.58, "mean_absolute_difference_as_percent_of_the_mean_size": 2.0, "mean_absolute_difference_in_changes_between_members_as_percent_of_their_mean_size": 8.7}, "PBEsol against r²SCAN+rVV10": {"on_each_member's_sign": {"agree": 4, "disagree": 0}, "on_each_pair's_order": {"agree": 6, "disagree": 0}, "mean_difference": -14.1, "mean_absolute_difference_as_percent_of_the_mean_size": 5.2, "mean_absolute_difference_in_changes_between_members_as_percent_of_their_mean_size": 17.4}, "LDA against r²SCAN+rVV10": {"on_each_member's_sign": {"agree": 4, "disagree": 0}, "on_each_pair's_order": {"agree": 6, "disagree": 0}, "mean_difference": -3.43, "mean_absolute_difference_as_percent_of_the_mean_size": 6.8, "mean_absolute_difference_in_changes_between_members_as_percent_of_their_mean_size": 27.4}, "HSE06 against r²SCAN+rVV10": {"on_each_member's_sign": {"agree": 4, "disagree": 0}, "on_each_pair's_order": {"agree": 6, "disagree": 0}, "mean_difference": -1.1, "mean_absolute_difference_as_percent_of_the_mean_size": 1.5, "mean_absolute_difference_in_changes_between_members_as_percent_of_their_mean_size": 6.6}}}, {"quantity": "the barrier on the lowest free path found, in meV per formula unit", "methods_and_checks": ["DFT, from structures that the learned potential PET-MAD proposed. Each semilocal functional has its own relaxations, and any other method is a single point on those of r²SCAN+rVV10. A barrier is its top over the starting state, so it leaves out the larger climb from any lower structure on the way. On a free path the rows of atoms needn't reverse in step, so its barrier depends on the cell's size. The main method is r²SCAN+rVV10. The other methods have only the saddle that is highest in the main one. Barriers have no measured values. The nearest checks against measurements follow, for r²SCAN+rVV10. The steepest slope of a uniform reversal's energy against its polarisation, in stress-free cells, against alloy films' coercive fields: 4.0 times as large on 9 values (mark 50%). This missed our marks. In clamped AlScN it's 6 times. Films switch by nuclei and moving walls. That slope's relative changes, against those of coercive fields: the changes are 39% off; 12 of 14 go the right way. This met our marks."], "members": [{"member": "AlN", "r²SCAN+rVV10": 81.3, "r²SCAN": 77.7, "PBEsol": 79.1, "LDA": 82.9, "HSE06": 77.7}, {"member": "GaN", "r²SCAN+rVV10": 112.1, "r²SCAN": 105.7, "PBEsol": 107.8, "LDA": 116.2, "HSE06": 102.8}, {"member": "Al0.67Sc0.33N", "r²SCAN+rVV10": 57.7, "r²SCAN": 56.4, "PBEsol": 48.2, "LDA": 48.2, "HSE06": 59.0}, {"member": "Ga0.75Sc0.25N", "r²SCAN+rVV10": 36.1, "r²SCAN": 30.3, "PBEsol": 40.9, "LDA": 43.3, "HSE06": 27.9}], "agreement": {"margin": 2.0, "all methods": {"on_each_member's_sign": {"agree": 4, "disagree": 0}, "on_each_pair's_order": {"agree": 6, "disagree": 0}}, "r²SCAN against r²SCAN+rVV10": {"on_each_member's_sign": {"agree": 4, "disagree": 0}, "on_each_pair's_order": {"agree": 6, "disagree": 0}, "mean_difference": -4.27, "mean_absolute_difference_as_percent_of_the_mean_size": 6.0, "mean_absolute_difference_in_changes_between_members_as_percent_of_their_mean_size": 7.0}, "PBEsol against r²SCAN+rVV10": {"on_each_member's_sign": {"agree": 4, "disagree": 0}, "on_each_pair's_order": {"agree": 6, "disagree": 0}, "mean_difference": -2.8, "mean_absolute_difference_as_percent_of_the_mean_size": 7.2, "mean_absolute_difference_in_changes_between_members_as_percent_of_their_mean_size": 17.9}, "LDA against r²SCAN+rVV10": {"on_each_member's_sign": {"agree": 4, "disagree": 0}, "on_each_pair's_order": {"agree": 6, "disagree": 0}, "mean_difference": 0.85, "mean_absolute_difference_as_percent_of_the_mean_size": 7.8, "mean_absolute_difference_in_changes_between_members_as_percent_of_their_mean_size": 20.9}, "HSE06 against r²SCAN+rVV10": {"on_each_member's_sign": {"agree": 4, "disagree": 0}, "on_each_pair's_order": {"agree": 6, "disagree": 0}, "mean_difference": -4.95, "mean_absolute_difference_as_percent_of_the_mean_size": 7.8, "mean_absolute_difference_in_changes_between_members_as_percent_of_their_mean_size": 14.5}}}, {"quantity": "the polarisation that reverses by the layered hexagonal structure, in μC/cm²", "methods_and_checks": ["DFT, from structures that the learned potential PET-MAD proposed. Each semilocal functional has its own relaxations, and any other method is a single point on those of r²SCAN+rVV10. The nearest checks against measurements follow, for r²SCAN+rVV10. The polarisation, against the remanent one of AlScN, AlBN, AlYN, AlGdN, GaScN and ZnMgO films: 7% off on 15 values (mark 10%); the changes are 37% off; 6 of 6 go the right way. This met our marks."], "members": [{"member": "AlN", "r²SCAN+rVV10": 143.3, "r²SCAN": 143.0, "PBEsol": 142.2, "LDA": 144.5}, {"member": "GaN", "r²SCAN+rVV10": 142.1, "r²SCAN": 141.3, "PBEsol": 142.1, "LDA": 145.6}, {"member": "Al0.67Sc0.33N", "r²SCAN+rVV10": 102.6, "r²SCAN": 103.5, "PBEsol": 99.9, "LDA": 100.0}, {"member": "Ga0.75Sc0.25N", "r²SCAN+rVV10": 123.3, "r²SCAN": 123.2, "PBEsol": 123.6, "LDA": 125.7}], "agreement": {"margin": 0.3, "all methods": {"on_each_member's_sign": {"agree": 4, "disagree": 0}, "on_each_pair's_order": {"agree": 5, "disagree": 1}}, "r²SCAN against r²SCAN+rVV10": {"on_each_member's_sign": {"agree": 4, "disagree": 0}, "on_each_pair's_order": {"agree": 6, "disagree": 0}, "mean_difference": -0.075, "mean_absolute_difference_as_percent_of_the_mean_size": 0.4, "mean_absolute_difference_in_changes_between_members_as_percent_of_their_mean_size": 3.8}, "PBEsol against r²SCAN+rVV10": {"on_each_member's_sign": {"agree": 4, "disagree": 0}, "on_each_pair's_order": {"agree": 5, "disagree": 0, "too_close_to_tell": 1}, "mean_difference": -0.875, "mean_absolute_difference_as_percent_of_the_mean_size": 0.8, "mean_absolute_difference_in_changes_between_members_as_percent_of_their_mean_size": 7.2}, "LDA against r²SCAN+rVV10": {"on_each_member's_sign": {"agree": 4, "disagree": 0}, "on_each_pair's_order": {"agree": 5, "disagree": 1}, "mean_difference": 1.12, "mean_absolute_difference_as_percent_of_the_mean_size": 1.9, "mean_absolute_difference_in_changes_between_members_as_percent_of_their_mean_size": 13.8}}}]}